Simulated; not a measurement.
{"formula": "Ag2ZnSiO4", "space_group": "Pc", "property": "vacancy", "of": {"defect": "Si vacancy", "charge": 0}, "method": {"name": "r²SCAN supercell, relaxed in a fixed cell", "program": "dft", "known_error": "In 25 pure metals the vacancy's energy was 0.3 eV from the measured one on average and up to 1.1 eV off, and five vacancies other than O's in compounds with a gap were 0.2 to 1.1 eV too low; no alloy or metallic compound was checked, and of magnetic compounds only two oxides, whose O vacancies were 0.3 and 0.9 eV too high."}, "notes": ["Those differ slightly, which adds to the error of any difference between the runs, and can by itself fail a check.", "It is in a supercell of 64 atoms that repeats every 10.3 Å.", "In the compound the chemical potential of Si is at most its element's, and wherever it is lower, the vacancy costs less by as much.", "Only the neutral defect was calculated, though in a crystal with a gap a charged one may cost less.", "The remaining notes are on the crystal's structure and ground state.", "r²SCAN puts Cu's and Ag's filled d levels too high, so such a compound's gap is typically 0.8 to 1.5 eV too narrow, and can close."], "caution": "Some of these results are doubtful; see the notes after them.", "structure": {"cell": {"a": 5.467, "b": 5.456, "c": 8.774, "beta": 127.51}, "sites": [["Ag", "2a", 0, 0.1995, 0], ["Ag", "2a", 0.2197, 0.2981, 0.7356], ["Zn", "2a", 0.4809, 0.1914, 0.4924], ["Si", "2a", 0.7343, 0.3115, 0.2442], ["O", "2a", 0.0648, 0.2894, 0.2816], ["O", "2a", 0.4742, 0.1536, 0.0517], ["O", "2a", 0.6248, 0.4017, 0.7112], ["O", "2a", 0.7692, 0.2069, 0.4313]], "relaxed_in": "r²SCAN", "starting_structure": "a measured one from the Crystallography Open Database"}, "values": {"formation_energy_with_its_atom_put_in_its_element_eV": 11.45, "the_same_with_no_atom_moved_eV": 14.8, "element_as": "Si (space group Fd-3m)", "change_of_net_moment_muB": 0.0}, "ground_state": {"method": "r²SCAN", "program": "dft", "energy_above_hull_meV_per_atom": 15, "magnetic_order": "none"}, "notes_on_the_results": {"notes": ["Relaxing moves the nearest atoms: 4 O by 0.24 to 0.56 Å outwards. That counts only the distance from the site, and the whole move is up to 1.16 Å. The distances that shorten by 0.4 Å or more, to under 3.6 Å, are 1 Ag–Ag from 3.19 to 2.70 Å, 1 Ag–O from 4.03 to 1.98 Å, 1 Ag–Ag from 4.98 to 2.89 Å, 1 Ag–Ag from 5.83 to 2.89 Å, 1 Ag–O from 4.84 to 2.16 Å, 1 Ag–O from 3.43 to 2.17 Å and 26 more, which may include new bonds. Further out, 2 Ag move by 0.6 to 3.3 Å.", "The crystal's gap in r²SCAN is 1.05 eV, and the vacancy leaves 2.0 empty states in it, about 0.4 eV above the valence band, and 2.0 empty states in it, about 0.7 eV above the valence band.", "Many real oxides, nitrides and halides trap a hole on one or two anions beside a cation's vacancy, and a functional without exact exchange tends to spread it. So such a vacancy's empty levels may lie much deeper in the gap, and nothing here shows that it is a shallow acceptor.", "A learned potential (PET-OMat) gave DFT its first guess. It also pushed the atoms around this vacancy to look for other minima, and found five low ones. None of those led DFT to a clearly lower form. DFT also started from the undistorted crystal, and that gave the form that counts. Ten further starting structures for DFT had a new bond or two between the vacancy's anions, or one anion moved into the empty site. Those gave no clearly lower form. The potential also relaxed nearby atoms of other elements into the empty site. Only its lowest result was a further starting structure for DFT, with one Ag moved in from 3.3 Å away. That gave no clearly lower form. No run began with a new bond between the anions around the site that the Ag left, which might lower the form with the moved Ag. Also relaxed: the same site from a starting structure with another element's atom in the empty site, 0.58 eV higher (its largest move is Ag's 3.28 Å, its shortest new contact is Ag–O at 1.97 Å and its highest filled level lies about 0.4 eV above the valence band); the same site from a pushed guess, 1.00 eV higher (its largest move is Ag's 1.28 Å, its shortest new contact is O–O at 1.36 Å and its highest filled level lies about 0.6 eV above the valence band); the same site from its first guess, 1.06 eV higher (its largest move is Ag's 1.45 Å and its shortest new contact is Ag–O at 2.15 Å); the same site from another pushed guess, 1.22 eV higher; the same site from another pushed guess, 1.28 eV higher; the same site from a starting structure with bonded anions, 1.33 eV higher; the same site from a starting structure with bonded anions, 1.36 eV higher; the same site from another pushed guess, 1.45 eV higher; the same site from a starting structure with an anion in the empty site, 1.51 eV higher; the same site from another pushed guess, 1.55 eV higher; the same site from a starting structure with an anion in the empty site, 1.59 eV higher; the same site from a starting structure with an anion in the empty site, 1.66 eV higher; and 2 more."]}, "run_times": {"this_property": ["The learned potential PET-OMat, relaxations of a supercell with a vacancy (63 atoms, 1 defect position): 2.0 min on 16 vCPUs (AMD EPYC).", "r²SCAN relaxation in a fixed cell, 27 runs (2×2×2 k-mesh): from 31 s (64 atoms, 7 steps) to 2.3 min (63 atoms, 28 steps) on 16 vCPUs (AMD EPYC), summing to 31 min.", "r²SCAN single point, 40 runs (63 atoms): from 21 s (2×2×2 k-mesh) to 55 s (2×2×2 k-mesh, spin-polarised) on 16 vCPUs (AMD EPYC), summing to 25 min.", "r²SCAN single point, 2 runs (16 atoms): 11 s (32 k-points) and 22 s (96 k-points) on 4 vCPUs (AMD EPYC).", "r²SCAN single point (63 atoms, 2×2×2 k-mesh, spin-polarised): 1.9 min on 16 vCPUs (AMD EPYC).", "r²SCAN relaxation in a fixed cell (63 atoms, 2×2×2 k-mesh, 12 steps): 5.7 min on 4 vCPUs (Intel Xeon).", "r²SCAN relaxation in a fixed cell, 2 runs (63 atoms, 2×2×2 k-mesh, spin-polarised): 81 s (5 steps) and 7.2 min (8 steps) on 16 vCPUs (Intel Xeon).", "r²SCAN single point, 5 runs (63 atoms, 2×2×2 k-mesh, spin-polarised): 1.9 to 10 min each on 4 vCPUs (Intel Xeon), summing to 20 min.", "Together these used 20 vCPU-hours.", "Its runs, timed or not, include those on the perfect crystal, but not any shared ones behind its element's energy.", "Besides those, the learned potential PET-OMat, relaxations with an atom of another element moved into the empty site: 23 min on 16 vCPUs (AMD EPYC), for 64 vacancies at once."]}}